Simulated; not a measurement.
{"material": "amorphous Ge₅S₅₀Te₄₅", "nominal_atomic_percent": {"Ge": 5.0, "S": 50.0, "Te": 45.0}, "how_its_cells_were_made": "A learned potential (a NEP) cooled 6 melts of about 100 atoms (starting temperature 1200 K) at 0.7 K/ps, under 0.3 GPa, and another, PET-MAD, annealed them. VASP, in r²SCAN+rVV10 without spin, then relaxed each glass's atoms and volume at 0 K. The melts were cooled under a load, which was chosen to bring six trial glasses near their measured densities. So fast a quench leaves more disorder than a real glass has, and the composition may really crystallise or unmix.", "cell": "Number 1 of 5. One cell's values scatter about the glass's.", "atoms_in_the_cell": {"Ge": 5, "S": 50, "Te": 45}, "structure": {"method": "A learned potential's quench, last relaxed in r²SCAN+rVV10 by our DFT code.", "cubic_cell_side_angstrom": 14.54, "positions_angstrom": {"Ge": [[5.92, 8.81, 2.07], [8.49, 1.09, 13.13], [10.16, 13.27, 12.49], [3.28, 10.59, 0.45], [3.83, 6.9, 14.36]], "S": [[11.32, 11.83, 13.61], [12.01, 0.4, 3.37], [5.15, 1.84, 4.69], [2.23, 7.23, 9.57], [6.69, 8.47, 4.11], [10.22, 12.86, 10.24], [8.01, 7.38, 13.14], [7.29, 10.23, 0.96], [2.13, 11.9, 12.01], [13.84, 11.11, 10.36], [7.94, 1.95, 0.57], [4.69, 4.89, 5.82], [2.89, 14.44, 2.6], [7.72, 2.46, 11.54], [1.18, 11.06, 0.87], [9.56, 9.89, 3.37], [4.69, 9.36, 7.85], [14.13, 7.8, 13.89], [8.59, 11.51, 3.87], [12.26, 7.74, 10.65], [8.76, 6.16, 2.15], [9.31, 6.95, 7.99], [11.01, 2.05, 2.8], [8.32, 5.46, 12.64], [11.85, 11.78, 4.79], [3.97, 1.48, 6.31], [4.5, 12.44, 14.37], [4.43, 6.0, 12.4], [0.95, 6.0, 4.2], [10.59, 4.3, 8.83], [9.1, 9.43, 1.27], [5.08, 4.38, 9.19], [8.72, 8.56, 11.45], [1.47, 0.97, 10.75], [8.03, 10.36, 12.08], [7.95, 13.47, 12.97], [10.71, 0.87, 12.88], [8.04, 4.38, 2.87], [4.51, 6.76, 6.49], [11.13, 10.19, 8.05], [2.18, 5.85, 0.78], [8.07, 8.41, 7.25], [4.11, 10.08, 2.46], [9.55, 13.43, 6.74], [13.33, 11.83, 6.17], [3.41, 8.93, 13.46], [13.89, 6.75, 3.14], [10.7, 6.07, 2.83], [11.93, 13.76, 9.56], [5.57, 6.77, 1.25]], "Te": [[0.08, 5.32, 13.66], [7.12, 13.58, 6.45], [11.62, 13.46, 1.3], [10.55, 1.06, 6.45], [7.53, 4.98, 8.64], [1.27, 6.46, 7.46], [5.01, 13.59, 1.89], [0.14, 1.57, 1.72], [13.83, 2.33, 11.54], [7.86, 4.86, 5.3], [12.77, 3.52, 1.62], [1.66, 13.41, 7.94], [5.39, 12.12, 9.33], [0.16, 11.26, 13.03], [4.67, 3.58, 12.71], [10.28, 6.38, 5.35], [6.44, 10.7, 5.03], [7.57, 1.1, 9.56], [1.91, 12.37, 3.73], [5.5, 1.96, 0.44], [14.18, 14.22, 6.4], [8.77, 10.45, 8.39], [3.44, 12.3, 5.97], [1.21, 9.63, 5.21], [2.49, 7.78, 3.55], [14.05, 14.32, 14.17], [0.21, 4.26, 9.67], [5.62, 10.45, 11.53], [12.98, 3.92, 5.52], [11.73, 10.15, 10.46], [0.83, 2.52, 5.67], [2.39, 2.76, 14.24], [7.51, 1.78, 5.52], [13.16, 8.6, 4.51], [11.24, 1.59, 9.13], [5.0, 0.23, 10.06], [11.95, 8.06, 13.04], [10.2, 4.44, 13.94], [12.78, 11.18, 2.56], [2.75, 9.59, 9.25], [5.39, 6.9, 8.82], [12.61, 5.23, 8.03], [2.3, 0.21, 12.82], [2.96, 3.69, 7.26], [12.2, 4.75, 12.08]]}}, "density": {"method": "The volume that VASP's r²SCAN+rVV10 gave after the learned potential's quench.", "known_error": "It was about 4% under the measured density in 32 chalcogenide glasses and films.", "g_per_cm3": 4.16}, "thermal_conductivity": {"method": "Calculated by the harmonic theory of Allen and Feldman, in r²SCAN+rVV10 without spin, by our plane-wave PAW DFT code. That relaxed the cell's atoms again at its volume, to 0.003 eV/Å, and found its force constants by perturbation theory, at 300 eV and Γ. They were interpolated to 4×4×4 wavevectors. The long-ranged forces of the Born charges are left out in this cell, where the filled and empty levels at that k-point, which may be a defect's, lie within 0.5 eV, and the levels there are smeared by 0.05 eV. A mode's diffusivity sums its couplings to the others by the heat flux, and we gave that sum's delta function a Gaussian's standard deviation of 0.4 meV, which is four spacings of the lower half of the modes. The modes have Bose–Einstein statistics, and the structure is frozen at every temperature. Anharmonicity, the long free paths of sound waves, any electrons' heat and a film's interfaces are left out.", "known_error": "It usually reads low, and it failed its check on changes. For about 35 chalcogenide glasses and films at room temperature, it gave a median of about 0.75 of the measured value, and 0.6 to 1.15 for eight in ten. Most bulk selenides read about 0.7, as did Ge₂Sb₂Te₅, the best-measured film, while one laboratory's films and two Te-rich glasses mostly read high. It followed the changes among bulk Ge–Ga–Se glasses, but among like tellurides it did worse than assuming none. Other temperatures are unchecked, and many such glasses soften or crystallise below 600 K.", "cautions": ["Some of these results are doubtful; see the notes after them."], "at_300_k_w_per_m_k": 0.145, "along_x_y_and_z_at_300_k_w_per_m_k": [0.15, 0.169, 0.115], "by_temperature_w_per_m_k": {"100 K": 0.135, "150 K": 0.141, "200 K": 0.143, "250 K": 0.144, "300 K": 0.145, "400 K": 0.146, "500 K": 0.146, "600 K": 0.146}, "notes_on_the_results": {"cautions": ["In this cell, some interpolated modes away from Γ are imaginary, and are left out."]}}, "notes_on_the_results": {"remarks": ["One melt gave no relaxation. The relaxation stalled."]}, "run_times": ["r²SCAN+rVV10 relaxation, perturbation theory and Allen–Feldman sums in our DFT code (100 atoms): 849 s on 16 vCPUs (AMD EPYC)."]}